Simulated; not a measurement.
{"formula": "Ag7CuF12", "space_group": "P-1", "property": "Bader charges", "method": {"name": "r²SCAN+U (U = 3 eV on Cu), with Bader's analysis of the density", "program": "our DFT code", "known_error": "In our tests on over 100 crystals, our DFT code's and VASP's mean charges of an element differed by 0.01 e in the median, and by about 0.3 e at most, in perchlorates, where our DFT code's match a calculation with all the electrons."}, "notes": ["Sites are numbered by element in the order of the structure's list, and are given only where an element's atoms differ by 0.05 e or more.", "A Bader charge is not an oxidation state: in a salt it's usually smaller, and in an alloy it also counts how the atoms share the space.", "Our own script averages the atoms' charges, and gives any maximum of the density on a bond between two like atoms of a non-metal or metalloid to those atoms.", "The remaining notes are on the crystal's structure and ground state.", "r²SCAN+U can choose the wrong magnetic order, or give one to a crystal that really has none.", "Where Cu is beyond divalent, the gap and the moments can be false: r²SCAN with a U gave both to LaCuO₃, whose films are paramagnetic metals (Wang et al., arXiv:2504.07369, 2025).", "With a U, an order of the d orbitals can distort a crystal far more than it really does."], "caution": "The crystal's structure or ground state is in some doubt; see the notes after the results.", "structure": {"cell": {"a": 6.325, "b": 6.643, "c": 7.226, "alpha": 80.1, "beta": 80.74, "gamma": 72.13}, "sites": [["Ag", "1a", 0, 0, 0], ["Ag", "2i", 0.0078, 0.241, 0.5035], ["Ag", "2i", 0.4786, 0.2862, 0.7039], ["Ag", "2i", 0.4906, 0.2144, 0.2281], ["Cu", "1c", 0, 0.5, 0], ["F", "2i", 0.0866, 0.2348, 0.8001], ["F", "2i", 0.1059, 0.268, 0.1844], ["F", "2i", 0.2979, 0.4522, 0.4693], ["F", "2i", 0.3017, 0.5086, 0.9032], ["F", "2i", 0.3076, 0.9254, 0.4868], ["F", "2i", 0.3316, 0.8756, 0.0695]], "relaxed_in": "r²SCAN+U (U = 3 eV on Cu)", "starting_structure": "a calculated one from the Alexandria database"}, "values": {"mean_charges_e": {"Ag": 0.99, "Cu": 1.42, "F": -0.69}, "charges_of_unlike_sites_e": {"Ag1": 1.2, "Ag2": 0.89, "Ag3": 1.14, "Ag4": 0.82, "F1": -0.69, "F2": -0.72, "F3": -0.71, "F4": -0.7, "F5": -0.69, "F6": -0.65}, "mean_basin_volumes_Å3": {"Ag": 17.2, "Cu": 9.3, "F": 12.7}}, "ground_state": {"method": "r²SCAN+U", "program": "our DFT code", "energy_above_hull_meV_per_atom": 26, "magnetic_order": "ferrimagnetic", "kind_of_order_is_decided_in_this_method": false}, "notes_on_the_results": {"notes": ["The remaining notes are on the crystal's structure and ground state.", "The crystal's relaxation moved far from the starting structure.", "The crystal's relaxation began in space group R-3 with 20 atoms in the primitive cell, and didn't keep that symmetry.", "The magnetic order is undecided, since the lowest states are too close to rank with confidence.", "The crystal has moments on Ag, which has no U, and in our tests on such compounds so narrow a gap in r²SCAN+U was typically a seventh of HSE06's."]}, "run_times": {"this_property": ["Our DFT code, r²SCAN+U single point with Bader charges (20 atoms, 168 k-points, spin-polarised): 71 s on 16 vCPUs (AMD EPYC)."]}}